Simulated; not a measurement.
{"formula": "MoCr4", "space_group": "I4/m", "property": "relaxed structure and formation energy", "method": {"name": "r²SCAN", "program": "dft", "known_error": "On magnetic metals in our tests, it missed measured formation enthalpies by 0.08 eV per atom and volumes by 2% on average. Its competing phases and elements may have used any of our builds. Put on one zero, their energies agreed within 0.13 meV per atom in nine of ten, but about one magnetic run in fifty ended in another state."}, "notes": ["A learned potential took the relaxation's first steps, and DFT finished it. No distortion of lower symmetry was looked for, except any that an order of spins or orbitals brings, so the crystal may be unstable against one.", "The hull is built from a list of measured and predicted phases of these elements, in the same method. Most of those were relaxed by a learned potential and then loosely by DFT, which in a few left the potential's cell as it was.", "In our tests the cohesive energies of 22 transition metals missed by 0.4 eV per atom on average, and a compound carries its elements' errors in proportion.", "The states at the Fermi level are averaged over about 0.1 eV.", "The formation energy is relative to bcc Mo and antiferromagnetic bcc Cr.", "Our list of phases has no other structure of this formula, so none was compared.", "r²SCAN puts the magnetic metals Cr, Fe and Co too low in energy beside many of their compounds, so one that has been made can seem unstable, most of all where that element is among its competing phases. In our tests, the formation energies of CoSb, Co₂P, Zr₂Co, HfCo₂, FeGe, FeSi and Cr₃Si lay about 0.1 to 0.2 eV per atom above measured ones, but those of Pt's alloys with Cr or Fe (CrPt₃, FePt, FePt₃ and Fe₃Pt) lay about as far below.", "r²SCAN can give a metal moments that are too large, or that the real one lacks, and can choose the wrong order."], "values": {"formation_energy_eV_per_atom": 0.097, "energy_above_hull_meV_per_atom": 97, "cohesive_energy_eV_per_atom": 3.82, "band_gap_eV": 0.0, "states_at_fermi_level_per_eV_per_atom": 0.22, "unenhanced_sommerfeld_coefficient_mJ_per_K2_per_mol_of_atoms": 0.52, "density_g_per_cm3": 7.49, "volume_Å3_per_atom": 13.47, "magnetic_order": "antiferromagnetic", "kind_of_order_is_decided_in_this_method": true, "net_moment_μB_per_formula_unit": 0.0, "dimensions_of_bonding": 3, "is_polar": false, "nearest_neighbours_Å": {"Cr–Cr": 2.59, "Mo–Cr": 2.59}, "neighbours": {"Mo": "12 Cr (8 at 2.59 and 4 at 3.01 Å) and 2 Mo at 3.01 Å", "Cr": "11 Cr (6 at 2.59 to 2.63 and 5 at 2.97 to 3.01 Å) and 3 Mo (2 at 2.59 and 1 at 3.01 Å)"}, "lowest_mixture_of_other_formulas": [{"formula": "Cr", "share_of_atoms": 0.8}, {"formula": "Mo", "share_of_atoms": 0.2}], "energy_above_that_mixture_meV_per_atom": 97}, "structure": {"cell": {"a": 6.691, "c": 3.008}, "sites": [["Mo", "2a", 0, 0, 0], ["Cr", "8h", 0.2, 0.4033, 0]], "relaxed_in": "r²SCAN", "before_relaxation": {"source": "a calculated one from the Alexandria database", "space_group": "I4/m", "cell": {"a": 6.532, "c": 2.934}, "sites": [["Mo", "2a", 0, 0, 0], ["Cr", "8h", 0.1939, 0.401, 0]]}}, "notes_on_the_results": {"notes": ["Its electrons could fill whole bands, but these overlap the next by at least 0.98 eV."]}, "run_times": {"relaxation_and_ground_state": ["The learned potential PET-OMat, first guess at the structure, which DFT may not use (5 atoms): 9 s on 4 vCPUs (AMD EPYC).", "r²SCAN single point, 21 runs: from 4 s (5 atoms, 160 k-points, spin-polarised) to 41 s (10 atoms, 324 k-points, spin-polarised, light settings) on 4 vCPUs, summing to 6.4 min.", "r²SCAN single point, 4 runs (10 atoms, 324 k-points, spin-polarised, light settings): 9 to 27 s each on 16 vCPUs (AMD EPYC), summing to 57 s.", "r²SCAN relaxation, 5 runs (5 atoms, 648 k-points): from 6 s (7 steps) to 2.4 min (spin-polarised, 11 steps) on 4 vCPUs, summing to 4.8 min.", "r²SCAN relaxation, 3 runs: from 8 s (10 atoms, 288 k-points, spin-polarised, 8 steps) to 25 s (5 atoms, 1,536 k-points, 6 steps) on 16 vCPUs, summing to 51 s.", "r²SCAN single point (10 atoms, 324 k-points, spin-polarised, light settings): 4.3 min on 4 vCPUs (AMD EPYC 9R45).", "r²SCAN single point with band energies (10 atoms, 640 k-points, bands at 228 k-points, spin-polarised): 31 s on 4 vCPUs (AMD EPYC 9R45).", "Together these used 93 vCPU-minutes."]}}